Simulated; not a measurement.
{"formula": "FrCr(SeO4)2", "space_group": "R-3", "property": "electric field gradients and quadrupole couplings", "method": {"name": "r²SCAN+U (U = 1 eV on Cr)", "program": "dft", "known_error": "In our tests on 74 crystals, none a known magnet or with a U, 83 quadrupole couplings lay typically 10% from the measured ones, but small ones can be far off, and in four salts with nearly degenerate d orbitals Fe's Mössbauer splittings were mostly 1.6 to 3 times too large."}, "notes": ["The gradients are for atoms at rest. Vzz is the tensor's principal value of largest size. A coupling is the size of eQVzz/h, for the isotope's tabulated quadrupole moment Q (Stone, IAEA, INDC(NDS)-0833, 2021). A site's number counts its element's sites in the structure's order.", "We haven't compared a gradient at Fr with measurement, so the known error doesn't cover it.", "The gradients are those of the magnetic state, whose order, uneven filling of the orbitals or slight distortion can give a site a gradient or an asymmetry that the structure's symmetry forbids. Where it makes a site's atoms differ, the largest is given. An NQR line leaves out the hyperfine field of that order, which would split it.", "The values leave out spin–orbit coupling.", "The remaining notes are on the crystal's structure and ground state.", "Nearly all the compounds of Fr from which the hull is built are copies of like elements' compounds, so a missing competing phase is likelier than usual.", "In our tests on oxides, the gap in r²SCAN with a U missed measured ones by 0.5 eV on average, and was about as often too wide as too narrow.", "r²SCAN+U can choose the wrong magnetic order, or give one to a crystal that really has none."], "caution": "The crystal's structure or ground state is in some doubt; see the notes after the results.", "values": {"sites": {"Fr": {"Vzz_1e21_V_per_m2": 11.6, "asymmetry": 0.0}, "Cr": {"Vzz_1e21_V_per_m2": -0.88, "asymmetry": 0.0, "isotope": "53Cr", "quadrupole_coupling_size_MHz": 3.19, "highest_NQR_line_MHz": 1.59}, "Se": {"Vzz_1e21_V_per_m2": -6.34, "asymmetry": 0.0}, "O1": {"Vzz_1e21_V_per_m2": 17.9, "asymmetry": 0.0, "Vzz_axis": "along c (towards a neighbouring Se)", "isotope": "17O", "quadrupole_coupling_size_MHz": 11.1, "highest_NQR_line_MHz": 3.32}, "O2": {"Vzz_1e21_V_per_m2": 17.6, "asymmetry": 0.29, "Vzz_axis": "towards a neighbouring Se", "isotope": "17O", "quadrupole_coupling_size_MHz": 10.9, "highest_NQR_line_MHz": 3.21}}}, "structure": {"cell": {"a": 4.986, "c": 28.045}, "sites": [["Fr", "3a", 0, 0, 0], ["Cr", "3b", 0, 0, 0.5], ["Se", "6c", 0, 0, 0.2268], ["O", "6c", 0, 0, 0.2846], ["O", "18f", 0.0034, 0.3674, 0.875]], "relaxed_in": "r²SCAN+U (U = 1 eV on Cr)", "starting_structure": "a guess, made by putting other elements into another crystal's structure, with its cell estimated from like compounds, by learned potentials and a fit to DFT's volumes"}, "ground_state": {"method": "r²SCAN+U", "program": "dft", "energy_above_hull_meV_per_atom": 0, "magnetic_order": "ferromagnetic", "kind_of_order_is_decided_in_this_method": false}, "notes_on_the_results": {"notes": ["By Löwdin's projections, O1's p orbital along the axis of Vzz holds 1.37 electrons, and the two across it 1.82 each on average; O2's p orbital along the axis of Vzz holds 1.38 electrons, and the two across it 1.80 each on average. These counts move charge from anions to cations, so they compare only between sites with like neighbours, and to about 0.03 electron. In our tests such counts followed large changes of a gradient, but not always those of about 10%.", "The remaining notes are on the crystal's structure and ground state.", "The magnetic order is undecided, since the lowest states are too close to rank with confidence."]}, "run_times": {"this_property": ["r²SCAN+U single point with electric field gradients (12 atoms, 256 k-points, spin-polarised): 29 s on 16 vCPUs (Intel Xeon).", "r²SCAN+U single point (12 atoms, 256 k-points, spin-polarised): 16 s on 16 vCPUs (Intel Xeon).", "Together these used 12 vCPU-minutes."]}}